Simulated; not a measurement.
{"material": "amorphous B₂Ca₂O₅ on GaN", "family": "amorphous insulators on GaN and silicon carbide", "design": {"channel": "GaN", "host": "Ca", "guest": "B", "share": 0.5, "nitrogen": 0}, "what": "band alignment of amorphous B₂Ca₂O₅ on GaN(0001)", "method": "The line-up is the mean of 10 stacks in r²SCAN, and the insulator's edges are the median of 6 vibrating cells in dielectric-dependent PBE0. All were quenched with the learned potential PET-MAD. The channel's edges are HSE06's, with spin–orbit coupling. The code is our DFT code, but for the channel's lattice and spin–orbit shift and the permittivity, which are VASP's. The interfaces are abrupt, with no interlayer. A stack has a gap if r²SCAN gives it over 0.3 eV at its one k-point. The others are averaged in, and the barriers are unsound if they are the majority. The optical permittivity is from r²SCAN in VASP.", "check_against_measurements": {"summary": "Barriers for holes were compared with 18 photoemission values from three groups, mostly of simple oxides on GaN. A change of insulator within one group's values was 0.63 eV off, against 1.03 eV for predicting no change, but among the metal oxides alone it was hardly better than predicting no change. Barriers for electrons failed the same check (1.6 eV off, no better than no change), and oxynitrides, the interface's own dipole and the other properties are unchecked.", "properties": {"barrier for holes": {"bar": "missed, with an error in a change of 0.63 eV, where 0.5 was allowed and predicting no change gives 1.03", "least_change_taken_as_resolved": "0.65 eV"}}, "failed": {"barrier for electrons": "an error in a change of 1.63 eV, against a bar of 0.50 and 1.60 for predicting no change"}}, "known_limit": "Against 12 measured cases on GaN and SiC, ten of this method's conduction edges were within about 0.8 eV, as often high as low. MgO's was about 3 eV too low, and that of an oxide of Al and Ti 1.5 eV too high. So a change in the barrier for electrons between insulators was no better than predicting none.", "caveats": ["By our own rule, a cell is partly crystallised if its cations' strongest Bragg peak is over half a perfect crystal's. Glassy ones have 0.15 to 0.4 of it, and some lie between.", "The hybrid's gaps of these glasses can miss those of real films by about 2 eV either way. Silica's is 9.9 eV against a measured 8.9 (Afanas'ev and Stesmans, 2000), and MgO's barriers on GaN are 2.3 eV for holes and 0.1 for electrons, against a measured 1.2 and 2.8 (Supardan and colleagues, 2019)."], "percent_of_stacks_with_a_gap": 100.0, "channel_gap_ev": 3.154, "values": {"electron_barrier_ev": 2.852, "hole_barrier_ev": 1.241, "insulator_gap_ev": 7.247, "density_g_cm3": 2.372, "optical_permittivity": 2.517}, "standard_errors_of_sampling": {"electron_barrier_ev": 0.18, "hole_barrier_ev": 0.181, "insulator_gap_ev": 0.078, "density_g_cm3": 0.046, "optical_permittivity": 0.035}, "partly_crystallised_but_counted_with_the_rest": {"stacks": "0 of 10", "cells_of_the_glass": "0 of 6"}, "definitions": "The barrier for holes is the channel's valence edge less the insulator's, and that for electrons is the insulator's conduction edge less the channel's. By our own rule, the glass's valence edge passes over one filled level for every 20 anions, which in oxides usually puts it 0.2 to 0.7 eV under the highest, and with nitrogen can put it further. Its conduction edge passes over up to as many empty levels that are spread over fewer than ten atoms.", "run_times": ["r²SCAN and HSE06 on the channel's crystal in our DFT code (4 atoms): 11 s on 16 vCPUs (Intel Xeon).", "melt, quench and vibrations of the glass with PET-MAD, 6 runs (126 atoms): 2,785 to 2,914 s each on 4 vCPUs (AMD EPYC).", "r²SCAN relaxation of the glass in our DFT code, 6 runs (126 atoms): 351 to 1,269 s each on 16 vCPUs (AMD EPYC).", "levels of the glass in our DFT code, once with HSE06 and twice with dielectric-dependent PBE0, 6 runs (126 atoms): 346 to 601 s each on 16 vCPUs (AMD EPYC, Intel Xeon).", "melt and quench of the insulator on the channel with PET-MAD, 10 runs (303 atoms): 808 to 1,700 s each on 16 vCPUs (AMD EPYC, Intel Xeon).", "r²SCAN relaxation of the stack in our DFT code, 10 runs (393 atoms): 502 to 1,156 s each on 16 vCPUs (AMD EPYC, Intel Xeon)."]}